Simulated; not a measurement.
{"formula": "YCo2NiB", "space_group": "P4/mmm", "property": "electric field gradients and quadrupole couplings", "method": {"name": "r²SCAN", "program": "our DFT code", "known_error": "In our tests on 74 crystals, none a known magnet or with a U, 83 quadrupole couplings lay typically 10% from the measured ones, but small ones can be far off, and in four salts with nearly degenerate d orbitals Fe's Mössbauer splittings were mostly 1.6 to 3 times too large."}, "notes": ["The gradients are for atoms at rest. Vzz is the tensor's principal value of largest size. A coupling is the size of eQVzz/h, for the isotope's tabulated quadrupole moment Q (Stone, IAEA, INDC(NDS)-0833, 2021).", "The gradient at Ni is less sure than the known error says. In our repeats of gradients over 0.3 × 10²¹ V/m² that passed our other checks, our DFT code's and VASP's sizes differed by over a quarter at 17 of 48 sites of Ni and 12 of 44 of Ir, against 4% of all others.", "The gradients are those of the magnetic state, whose order, uneven filling of the orbitals or slight distortion can give a site a gradient or an asymmetry that the structure's symmetry forbids. Where it makes a site's atoms differ, the largest is given. An NQR line leaves out the hyperfine field of that order, which would split it.", "The remaining notes are on the crystal's structure and ground state.", "r²SCAN puts the magnetic metals Cr, Fe and Co too low in energy beside many of their compounds, so one that has been made can seem unstable, most of all where that element is among its competing phases.", "r²SCAN can give a metal moments that are too large, or that the real one lacks, and can choose the wrong order."], "caution": "Some of these results are doubtful; see the notes after them.", "structure": {"cell": {"a": 3.982, "c": 3.974}, "sites": [["Y", "1a", 0, 0, 0], ["Co", "2e", 0, 0.5, 0.5], ["Ni", "1c", 0.5, 0.5, 0], ["B", "1d", 0.5, 0.5, 0.5]], "relaxed_in": "r²SCAN", "starting_structure": "a calculated one from the Alexandria database"}, "values": {"sites": {"Y": {"Vzz_1e21_V_per_m2": 1.93, "asymmetry": 0.29}, "Co": {"Vzz_1e21_V_per_m2": -2.07, "asymmetry": 0.96, "isotope": "59Co", "quadrupole_coupling_size_MHz": 21.0, "highest_NQR_line_MHz": 4.05}, "Ni": {"Vzz_1e21_V_per_m2": -1.94, "asymmetry": 0.2, "isotope": "61Ni", "quadrupole_coupling_size_MHz": 7.61, "highest_NQR_line_MHz": 3.83}, "B": {"Vzz_1e21_V_per_m2": -0.12, "asymmetry": 0.95, "Vzz_axis": "at right angles to c", "isotope": "11B", "quadrupole_coupling_size_MHz": 0.115, "highest_NQR_line_MHz": 0.066}}}, "ground_state": {"method": "r²SCAN", "program": "our DFT code", "energy_above_hull_meV_per_atom": 117, "magnetic_order": "antiferromagnetic"}, "notes_on_the_results": {"notes": ["By Löwdin's projections, B's p orbital along the axis of Vzz holds 1.02 electrons, and the two across it 1.01 each on average. These counts move charge from anions to cations, so they compare only between sites with like neighbours, and to about 0.03 electron. In our tests an imbalance of under 0.2 electron followed the gradient poorly.", "At Y, Co and Ni, a coarser mesh of k-points may change the gradient by up to a quarter, or by 0.04 × 10²¹ V/m² where it is small.", "Where the asymmetry is near 1, Vzz's sign and axis say little.", "The remaining notes are on the crystal's structure and ground state.", "In its magnetic order, a distortion strains the crystal by up to 1.6%, which is averaged out in the structure that is given."]}, "run_times": {"this_property": ["Our DFT code, r²SCAN single point with electric field gradients, 2 runs (10 atoms, spin-polarised): 50 s (1,536 k-points) and 2.6 min (15×15×15 k-mesh) on 16 vCPUs (AMD EPYC).", "Our DFT code, r²SCAN single point (10 atoms, 9×9×9 k-mesh, spin-polarised): 41 s on 16 vCPUs (AMD EPYC).", "Together these used 66 vCPU-minutes."]}}